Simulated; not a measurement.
{"formula": "Bi3TeSe2", "space_group": "P-3m1", "property": "band gap", "method": {"name": "HSE06, without phonons or spin–orbit coupling, but for the values that name the coupling", "program": "dft", "known_error": "In our tests HSE06 closed several narrow gaps, of up to 0.3 eV, and an optical one of 0.75 eV. A zero can also be false where the real crystal has a lower symmetry."}, "notes": ["The calculation keeps the crystal's symmetry, so it could miss a gap that needs orbitals or charges to order, or atoms to pair."], "caution": "The crystal's structure or ground state is in some doubt; see the notes after the results.", "values": {"band_gap_eV": 0.0, "band_gap_with_spin_orbit_eV": 0.0}, "structure": {"cell": {"a": 4.281, "c": 23.92}, "sites": [["Bi", "2c", 0, 0, 0.1387], ["Bi", "2d", "1/3", "2/3", 0.2936], ["Bi", "2d", "1/3", "2/3", 0.5359], ["Te", "2d", "1/3", "2/3", 0.0649], ["Se", "2c", 0, 0, 0.3563], ["Se", "2d", "1/3", "2/3", 0.7834]], "relaxed_in": "r²SCAN+rVV10", "starting_structure": "a calculated one from the Open Quantum Materials Database"}, "ground_state": {"method": "r²SCAN+rVV10", "program": "dft", "energy_above_hull_meV_per_atom": 2, "band_gap_eV": 0.0, "band_gap_with_spin_orbit_eV": 0.0, "magnetic_order": "none"}, "notes_on_the_results": {"notes": ["The bands touch, cross or nearly do, so any gap is under 0.05 eV.", "The band edges aren't followed once the gap has closed, so how far the bands overlap or have crossed is unknown.", "When HSE06 is made self-consistent with spin–orbit coupling, any gap is still under 0.05 eV.", "The remaining notes are on the crystal's structure and ground state.", "The ground state's bands, in r²SCAN+rVV10, touch or overlap only slightly, and that functional can close a real gap."]}, "run_times": {"this_property": ["HSE06 single point with band energies (12 atoms, 98 k-points, bands at 4 k-points): 2.5 min on 16 vCPUs (AMD EPYC).", "HSE06+SOC single point with band energies (12 atoms, 98 k-points, bands at 2 k-points): 13 min on 16 vCPUs (AMD EPYC).", "Together these used 4.2 vCPU-hours."]}}